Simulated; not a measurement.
{"formula": "AgBi3O2(PO4)2", "space_group": "P1", "property": "point defect", "of": {"defect": "Pb on Bi's site", "site": ["Bi", "1a", 0.18, 0.5857, 0.072]}, "method": {"name": "HSE06 supercell at one k-point, with the atoms held where r²SCAN left them after a search in PBEsol, and corrected for its size", "program": "VASP 6.6.1, with our DFT code for the band gap and the permittivities, and pydefect 0.10.1 for the correction", "known_error": "Only two deep acceptors' levels were checked, which were 0.06 and 0.13 eV deeper than measured; it binds localised holes less deeply than our study in r²SCAN, by up to 2 eV in the widest gaps."}, "notes": ["Charges from +1 to −1 were calculated, in a supercell of 80 atoms whose images lie 10.8 Å apart. There, at one mean-value k-point, away from Γ, VASP relaxed twelve defect structures with PBEsol, and then, with r²SCAN, the best at each charge that the defect held. A relaxation stops, often at its first step in the second functional, once it is predicted to gain under 4 meV more in the first or 8 meV in the second, and that gain is counted. One that runs out of steps may have up to 50 meV left. The size correction (after Kumagai and Oba) uses a static permittivity of 17 to 32 by axis. Of three sites it is on the one that is lowest at a charge of −1, by 0.24 and 0.28 eV in PBEsol. Its other charges were started only there, and on another site its levels may differ.", "Spin–orbit coupling is left out, and could move a level in the 6p shell of Pb by half an eV or more, though hardly one in its 6s shell.", "Only the nearest neighbours are listed, so longer bonds may be left out.", "In such a compound of Bi, HSE06's gap may be too wide as well as too narrow, and the levels' depths err with it.", "The remaining notes are on the crystal's structure and ground state.", "r²SCAN puts Cu's and Ag's filled d levels too high, so such a compound's gap is typically 0.8 to 1.5 eV too narrow, and can close.", "With spin–orbit coupling a gap in r²SCAN is usually too narrow, so it needn't be nearer the real one than the gap without."], "caution": "Some of these results are doubtful; see the notes after them.", "values": {"host_band_gap_eV": 3.72, "stable_charges": [0, -1], "further_charges_may_be_stable": true, "transition_levels": [{"charges": "0/-1", "above_valence_band_eV": null, "below_conduction_band_eV": null}]}, "structure": {"cell": {"a": 5.673, "b": 6.636, "c": 6.885, "alpha": 105.64, "beta": 109.56, "gamma": 99.34}, "sites": [["Ag", "1a", 0, 0, 0], ["Bi", "1a", 0.18, 0.5857, 0.072], ["Bi", "1a", 0.4304, 0.1922, 0.7336], ["Bi", "1a", 0.7499, 0.4104, 0.327], ["P", "1a", 0.3911, 0.6506, 0.6555], ["P", "1a", 0.8098, 0.9665, 0.4295], ["O", "1a", 0.2112, 0.6411, 0.4251], ["O", "1a", 0.2132, 0.5123, 0.7303], ["O", "1a", 0.3527, 0.3189, 0.064], ["O", "1a", 0.5036, 0.8876, 0.8157], ["O", "1a", 0.5965, 0.0818, 0.4408], ["O", "1a", 0.6054, 0.5406, 0.6436], ["O", "1a", 0.6696, 0.7254, 0.2754], ["O", "1a", 0.8249, 0.3502, 0.0138], ["O", "1a", 0.9751, 0.0839, 0.3334], ["O", "1a", 0.9912, 0.9746, 0.6555]], "relaxed_in": "r²SCAN", "starting_structure": "a guess, made by putting other elements into another crystal's structure, and relaxing or resizing it with learned potentials"}, "ground_state": {"method": "r²SCAN", "program": "our DFT code", "energy_above_hull_meV_per_atom": 5, "magnetic_order": "none"}, "notes_on_the_results": {"notes": ["VASP then ran HSE06 on two of the defect's structures and on the perfect cell, with the atoms held. Those are the states that were stable in r²SCAN or might become so, and the hybrid hasn't tested any other charge. The valence-band top is the perfect cell's highest level, moved by r²SCAN's step from its k-point to the true top, and the gap of 3.7 eV is HSE06's by our DFT code. These values leave out spin–orbit coupling, which narrows the ground state's gap by 0.46 eV.", "As the Fermi level rises through the gap, the defect's charge goes from 0 to −1. (0/−1) isn't settled: at a charge of 0, the study in r²SCAN, with self-interaction taken out, traps its hole, and the hybrid binds it less than that study does, and by under 0.6 eV if at all, on a structure from that study. It isn't known whether the defect can turn positive.", "Counting from the valence-band top, the study from r²SCAN's energies, in the same gap, has (0/−1) at 1.11 eV. That study's energy at a charge of 0 isn't plain r²SCAN's, whose self-interaction tends to spread a carrier. The trapped hole's energy is taken from its orbital, as calculated in the same structure without that carrier.", "At a charge of −1, it has 5 O at 2.35 to 2.63 Å, where Bi had 5 O at 2.16 to 2.53 Å.", "With self-interaction taken out, the study in r²SCAN traps a hole 1.11 eV from the valence-band top, at a charge of 0. Methods can differ by half an eV or more on such a carrier, even on one structure.", "These further numbers aren't settled. A state at a charge of 0 isn't counted, since a carrier is bound less than in r²SCAN with its self-interaction taken out. If it is counted, then by HSE06's own states, at 0 and −1, (0/−1) lies 0.49 eV above the valence-band top.", "No starting structure put a second hole into the first one's distortion, so a state with two may lie lower than any here, which would deepen its level or add one."]}, "run_times": {"this_property": ["Our DFT code, r²SCAN single point (16 atoms, 48 k-points): 19 s on 4 vCPUs (AMD EPYC).", "Our DFT code, HSE06 single point with band energies (16 atoms, 48 k-points, bands at 3 k-points): 3.0 min on 16 vCPUs (AMD EPYC).", "Our DFT code, r²SCAN single point with band energies (16 atoms, 100 k-points, bands at 4 k-points): 12 s on 16 vCPUs (AMD EPYC).", "Our DFT code, r²SCAN DFPT Γ-point phonons, permittivity and Born charges with their ground state (16 atoms, 80 k-points, further k-points of its own for the field's response): 92 s on 16 vCPUs (AMD EPYC).", "pydefect, finite-size charge corrections, 21 runs: 2 to 4 s each on 4 vCPUs, summing to 53 s.", "Its runs, timed or not, include those on the perfect crystal, and the semilocal search for the defect's structures."]}}